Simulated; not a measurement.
{"formula": "Mg2RhAl4Ge2", "space_group": "I4/mmm", "property": "electric field gradients and quadrupole couplings", "method": {"name": "r²SCAN", "program": "dft", "known_error": "In our tests on 74 crystals, 83 quadrupole couplings of various elements lay typically 10% from the measured ones, and within 25% four times in five, though small ones can be far off."}, "notes": ["The gradients are for atoms at rest. Vzz is the tensor's principal value of largest size. A coupling is the size of eQVzz/h, for the isotope's tabulated quadrupole moment Q (Stone, IAEA, INDC(NDS)-0833, 2021)."], "caution": "Some of these results are doubtful; see the notes after them.", "values": {"sites": {"Mg": {"Vzz_1e21_V_per_m2": -0.55, "asymmetry": 0.0, "isotope": "25Mg", "quadrupole_coupling_size_MHz": 2.67, "highest_NQR_line_MHz": 0.8}, "Rh": {"Vzz_1e21_V_per_m2": -3.14, "asymmetry": 0.0}, "Al": {"Vzz_1e21_V_per_m2": -2.99, "asymmetry": 0.74, "Vzz_axis": "at right angles to c", "isotope": "27Al", "quadrupole_coupling_size_MHz": 10.6, "highest_NQR_line_MHz": 2.93}, "Ge": {"Vzz_1e21_V_per_m2": -3.95, "asymmetry": 0.0, "isotope": "73Ge", "quadrupole_coupling_size_MHz": 18.7, "highest_NQR_line_MHz": 3.12}}}, "structure": {"cell": {"a": 4.064, "c": 19.386}, "sites": [["Mg", "4e", 0, 0, 0.1945], ["Rh", "2a", 0, 0, 0], ["Al", "8g", 0, 0.5, 0.0734], ["Ge", "4e", 0, 0, 0.3342]], "relaxed_in": "r²SCAN", "starting_structure": "a calculated one, made by putting other elements into a structure from the Materials Project or the Crystallography Open Database and relaxing it with the learned potential PET-OMat"}, "ground_state": {"method": "r²SCAN", "program": "dft", "energy_above_hull_meV_per_atom": 24, "magnetic_order": "none"}, "notes_on_the_results": {"notes": ["By Löwdin's projections, Al's p orbital along the axis of Vzz holds 0.83 electrons, and the two across it 0.65 each on average. These counts move charge from anions to cations, so they compare only between sites with like neighbours, and to about 0.03 electron. In our tests an imbalance of under 0.2 electron followed the gradient poorly.", "At Mg, Rh and Ge, a coarser mesh of k-points may change the gradient by up to a quarter, or by 0.04 × 10²¹ V/m² where it is small."]}, "run_times": {"this_property": ["r²SCAN single point with electric field gradients (9 atoms, 2,352 k-points): 10 s on 16 vCPUs (AMD EPYC).", "r²SCAN single point with electric field gradients (9 atoms, 1,152 k-points): 15 s on 4 vCPUs (AMD EPYC).", "r²SCAN single point (9 atoms, 576 k-points): 12 s on 4 vCPUs (AMD EPYC).", "Together these used 4.5 vCPU-minutes."]}}